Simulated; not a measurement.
{"material": "YNiGa", "space_group": "Pnma (62)", "method": "Plane-wave PAW DFT in our DFT code, on a perfect, fully ordered crystal, which may really be disordered, or stable only at another pressure or temperature. The main method, r²SCAN, relaxed it at 0 K within its space group, and searched its primitive cell for a lower electronic or magnetic state. Its Fermi surface is in r²SCAN, PBEsol, LAK (the meta-GGA of Lebeda, Aschebrock and Kümmel), HSE06 and r²SCAN with spin–orbit coupling, all from that structure and any moments, with no further search. Spin–orbit coupling is left out unless it's named. The interpolated bands were cut into sheets at a row of energies, for a thermal mean at 295 K, and Chambers's formula was summed over the electrons' semiclassical orbits on them, without magnetic breakdown. Except in any section on phonons, the scattering isn't calculated. Every state is assumed to have either the same mean free path λ or the same relaxation time, whose size then cancels from the weak-field Hall coefficient. In r²SCAN, PBEsol, LAK, HSE06 and r²SCAN with spin–orbit coupling the sheets are the program's coarser ones, since the run with the usual ones failed. The Hall tensors for assumed scattering in r²SCAN, PBEsol, LAK, HSE06 and r²SCAN with spin–orbit coupling, at 295 K, and any bands' parts of them, come instead from further runs, in which our own code summed the weak-field limit of Chambers's formula over the sheets' triangles, with no orbits. Those sheets were cut at the usual accuracy, though in r²SCAN, PBEsol, LAK, HSE06 and r²SCAN with spin–orbit coupling without the program's optional refinement.", "definitions": "The Hall tensor R is that of E = (R B) × J, and is negative for electrons. Its mean is a third of its trace. The Hall density is 1/|eR|, from that mean, and counts the carriers only for a single round pocket. ρλ is the resistivity times an equal path, and its mean is that of the mean conductivity. The Hall mobility is the size of the mean R over the mean resistivity, so in an anisotropic metal it mixes directions. It's left out where the anisotropy is extreme, or puts it above the mobility for every choice of axes. The ballistic conductance is per area of the named plane. x lies along a, y in the plane of a and b, and z at right angles to both.", "tests": "Our tests, as shares of a Hall tensor's largest component (or of 0.5e-10 m³/C, if that is more), for assumed scattering: in the main method, finer meshes and sheets moved about 4,000 metals' tensors at 0 K by a median 0.3%, about one in 100 by over 10%, and the worst by 56%. Our own sum over the triangles stands in for the orbits where the usual sheets failed, where ρλ differs over tenfold between directions, or where the tensors at 0 and 295 K lie very far apart. In PBEsol, VASP with BoltzTraP2 repeated 131 cells of up to 8 atoms within a median 2.5% for equal paths and 5% for equal times, though a tenth were over about 20% off, and the worst 73%. The finer settings moved the mean transverse magnetoresistance at 100 T nm by a median 0.3% of itself and up to 20%, where it's over 0.001%. HSE06's k-mesh is twice as coarse as the others', and neither it nor the phonons' meshes were tested.", "lab_check": "Our Hall coefficients missed their lab check, which was fixed beforehand for equal paths. In 15 nonmagnetic compounds at room temperature, two of them silicides and none an aluminide, the main method's differed from the measured ones by a median 59%, with one sign wrong, and 5 of 14 elements' signs were wrong too. For equal times the compounds' differed by 57%, with no sign wrong. With the phonons' own scattering they differed by 39%, with no sign wrong, in the 14 that gave a value. Most of the measurements are of films or were read off figures, and three doubtful ones were left out. Other studies of three of our worst misses, which we looked for only afterwards, differ from those used by up to tenfold and lie nearer to ours, so these figures may overstate our errors up to twofold.", "series": ["Crystals in Pnma with 4 Ga, 4 Y and 4 X in the primitive cell: Hall coefficients", "Crystals in Pnma with 4 Ni, 4 Y and 4 X in the primitive cell: Hall coefficients"], "doubts": ["Some of these results are doubtful; see the notes after them."], "with_the_phonons'_scattering": "Its phonons weren't calculated, so its stability is unchecked too.", "Hall_coefficient_at_295_K_for_assumed_scattering_1e-10_m3_C": {"r²SCAN": {"equal_mean_free_paths": {"field along a": -1.65, "field along b": -6.11, "field along c": -0.585, "mean": -2.78}, "equal_relaxation_times": {"field along a": -0.947, "field along b": -5.81, "field along c": 0.518, "mean": -2.08}}, "PBEsol": {"equal_mean_free_paths": {"field along a": -1.83, "field along b": -5.32, "field along c": -0.607, "mean": -2.59}, "equal_relaxation_times": {"field along a": -1.84, "field along b": -5.92, "field along c": 0.131, "mean": -2.54}}, "LAK": {"equal_mean_free_paths": {"field along a": -1.71, "field along b": -7.01, "field along c": -0.761, "mean": -3.16}, "equal_relaxation_times": {"field along a": -0.353, "field along b": -6.11, "field along c": 0.628, "mean": -1.95}}, "HSE06": {"equal_mean_free_paths": {"field along a": -1.6, "field along b": -6.78, "field along c": -0.453, "mean": -2.95}, "equal_relaxation_times": {"field along a": -0.364, "field along b": -6.29, "field along c": 0.65, "mean": -2.0}}, "r²SCAN with spin–orbit coupling": {"equal_mean_free_paths": {"field along a": -1.7, "field along b": -6.29, "field along c": -0.55, "mean": -2.85}, "equal_relaxation_times": {"field along a": -1.03, "field along b": -6.0, "field along c": 0.668, "mean": -2.12}}}, "its_mean_for_equal_paths": {"sign": "All 5 methods with a value have it negative, though they share that assumption.", "range_across_methods_1e-10_m3_C": 0.57, "as_percent_of_their_mean_size": 20.0}, "from_that_mean": {"r²SCAN": {"sign": "as of electrons", "Hall_density_1e22_per_cm3": 2.24, "Hall_density_per_atom": 0.4, "Hall_mobility_for_each_nm_of_path_cm2_V_s": 1.75}, "PBEsol": {"sign": "as of electrons", "Hall_density_1e22_per_cm3": 2.41, "Hall_density_per_atom": 0.43, "Hall_mobility_for_each_nm_of_path_cm2_V_s": 1.64}, "LAK": {"sign": "as of electrons", "Hall_density_1e22_per_cm3": 1.97, "Hall_density_per_atom": 0.352, "Hall_mobility_for_each_nm_of_path_cm2_V_s": 1.98}, "HSE06": {"sign": "as of electrons", "Hall_density_1e22_per_cm3": 2.12, "Hall_density_per_atom": 0.378, "Hall_mobility_for_each_nm_of_path_cm2_V_s": 1.8}, "r²SCAN with spin–orbit coupling": {"sign": "as of electrons", "Hall_density_1e22_per_cm3": 2.19, "Hall_density_per_atom": 0.391, "Hall_mobility_for_each_nm_of_path_cm2_V_s": 1.78}}, "by_band_in_r²SCAN_for_equal_paths": {"about": "The bands near the Fermi level, upwards in energy, but for those with next to no part. Two that a screw axis sticks together on a face of the zone count as one.", "bands": [{"percent_of_the_conductivity": 50.8, "part_of_the_mean_Hall_coefficient_1e-10_m3_C": 1.13}, {"percent_of_the_conductivity": 45.2, "part_of_the_mean_Hall_coefficient_1e-10_m3_C": -2.88}, {"percent_of_the_conductivity": 4.1, "part_of_the_mean_Hall_coefficient_1e-10_m3_C": -1.04}]}, "magnetoresistance": {"about": "The rise of the resistivity in a field, in % and to no finer than 0.001, for equal paths. It depends only on the field times the path. A mean is over fields and currents along x, y and z. These values have no lab check.", "transverse_mean": {"r²SCAN": {"100 T nm": 2.2, "1000 T nm": 48.0}, "PBEsol": {"100 T nm": 2.3, "1000 T nm": 50.0}, "LAK": {"100 T nm": 2.1, "1000 T nm": 46.0}, "HSE06": {"100 T nm": 2.2, "1000 T nm": 46.0}, "r²SCAN with spin–orbit coupling": {"100 T nm": 3.0, "1000 T nm": 60.0}}, "longitudinal_mean": {"r²SCAN": {"100 T nm": 1.3, "1000 T nm": 25.0}, "PBEsol": {"100 T nm": 1.4, "1000 T nm": 25.0}, "LAK": {"100 T nm": 1.3, "1000 T nm": 25.0}, "HSE06": {"100 T nm": 1.4, "1000 T nm": 25.0}, "r²SCAN with spin–orbit coupling": {"100 T nm": 1.2, "1000 T nm": 22.0}}, "in_r²SCAN_at_100_T_nm": {"field along x": {"current along x": 1.2, "current along y": 1.4, "current along z": 3.8}, "field along y": {"current along x": 1.6, "current along y": 0.82, "current along z": 2.4}, "field along z": {"current along x": 2.4, "current along y": 1.6, "current along z": 1.9}}}, "Fermi_surface": {"r²SCAN": {"rho_lambda_1e-16_ohm_m2": {"along a": 14.8, "along b": 12.9, "along c": 22.9, "mean": 15.9}, "mean_speed_1e5_m_s": 3.96, "ballistic_conductance_1e15_S_m2": {"(001)": 0.373, "(100)": 0.472, "(010)": 0.528, "(110)": 0.53, "(101)": 0.443, "(011)": 0.495, "(111)": 0.505}}, "PBEsol": {"rho_lambda_1e-16_ohm_m2": {"along a": 14.7, "along b": 12.7, "along c": 22.8, "mean": 15.8}, "mean_speed_1e5_m_s": 3.67, "ballistic_conductance_1e15_S_m2": {"(001)": 0.375, "(100)": 0.478, "(010)": 0.534, "(110)": 0.535, "(101)": 0.446, "(011)": 0.502, "(111)": 0.508}}, "LAK": {"rho_lambda_1e-16_ohm_m2": {"along a": 14.7, "along b": 12.8, "along c": 24.1, "mean": 16.0}, "mean_speed_1e5_m_s": 4.06, "ballistic_conductance_1e15_S_m2": {"(001)": 0.361, "(100)": 0.471, "(010)": 0.528, "(110)": 0.532, "(101)": 0.439, "(011)": 0.493, "(111)": 0.505}}, "HSE06": {"rho_lambda_1e-16_ohm_m2": {"along a": 15.0, "along b": 13.3, "along c": 24.1, "mean": 16.4}, "mean_speed_1e5_m_s": 4.89, "ballistic_conductance_1e15_S_m2": {"(001)": 0.356, "(100)": 0.462, "(010)": 0.508, "(110)": 0.516, "(101)": 0.433, "(011)": 0.478, "(111)": 0.49}}, "r²SCAN with spin–orbit coupling": {"rho_lambda_1e-16_ohm_m2": {"along a": 14.9, "along b": 12.9, "along c": 23.5, "mean": 16.0}, "mean_speed_1e5_m_s": 3.92, "ballistic_conductance_1e15_S_m2": {"(001)": 0.364, "(100)": 0.467, "(010)": 0.524, "(110)": 0.527, "(101)": 0.437, "(011)": 0.492, "(111)": 0.501}}}, "at_0_K": {"Hall_coefficient_1e-10_m3_C": {"r²SCAN": {"equal_mean_free_paths": {"field along a": -2.12, "field along b": -6.48, "field along c": -0.683, "mean": -3.1}, "equal_relaxation_times": {"field along a": -1.15, "field along b": -5.82, "field along c": 0.635, "mean": -2.11}}}, "largest_change_of_a_component_with_finer_meshes_and_sheets_in_r²SCAN": {"equal_mean_free_paths": {"1e-10_m3_C": 0.012, "percent_of_the_largest_component": 0.2}, "equal_relaxation_times": {"1e-10_m3_C": 0.015, "percent_of_the_largest_component": 0.3}}}, "copper_calculated_likewise": {"Hall_coefficient_at_295_K_1e-10_m3_C": {"with_the_phonons'_scattering": {"r²SCAN": -0.399, "PBEsol": -0.389, "RPBE": -0.477}, "equal_mean_free_paths": {"r²SCAN": -0.357, "PBEsol": -0.358, "LAK": -0.35, "HSE06": -0.375}, "equal_relaxation_times": {"r²SCAN": -0.452, "PBEsol": -0.453, "LAK": -0.444, "HSE06": -0.472}}, "transverse_magnetoresistance_at_100_T_nm_percent": {"r²SCAN": 0.027, "PBEsol": 0.027, "LAK": 0.027, "HSE06": 0.028}}, "structure_in_r²SCAN": {"conventional_cell": {"lengths_A": [6.9008, 4.2918, 7.2208], "angles_deg": [90.0, 90.0, 90.0]}, "primitive_vectors_A": [[6.9008, 0.0, 0.0], [0.0, 4.2918, 0.0], [0.0, 0.0, 7.2208]], "fractional_sites": [["Y", 0.0162, 0.25, 0.1991], ["Y", 0.4838, 0.75, 0.6991], ["Y", 0.9838, 0.75, 0.8009], ["Y", 0.5162, 0.25, 0.3009], ["Ni", 0.2982, 0.25, 0.9107], ["Ni", 0.2018, 0.75, 0.4107], ["Ni", 0.7018, 0.75, 0.0893], ["Ni", 0.7982, 0.25, 0.5893], ["Ga", 0.1822, 0.25, 0.5821], ["Ga", 0.3178, 0.75, 0.0821], ["Ga", 0.8178, 0.75, 0.4179], ["Ga", 0.6822, 0.25, 0.9179]]}, "notes_on_the_results": {"doubts": ["In HSE06 the program warned of a possible lower state, with a gap or unpaired spins, though true metals can get that warning too. None was searched for.", "For a field along at least one axis, the Hall coefficient's sign depends on the scattering."]}, "run_times": ["r²SCAN relaxation of the crystal, with a search for lower electronic states, in our DFT code (12 atoms): 383 s on 32 vCPUs (Intel Xeon).", "r²SCAN Fermi sheets at 295 K, with their orbits in a magnetic field, in our DFT code, in which at least one calculation stopped for want of memory: 170 s on 16 vCPUs (AMD EPYC 9755).", "r²SCAN Fermi sheets at 295 K, with their orbits in a magnetic field, in our DFT code (12 atoms): 122 s on 16 vCPUs (Intel Xeon).", "r²SCAN Fermi sheets at 0 K, with their orbits in a magnetic field, in our DFT code, 2 runs (12 atoms): 71 to 168 s each on 16 vCPUs (AMD EPYC 9755, Intel Xeon).", "PBEsol Fermi sheets at 295 K, with their orbits in a magnetic field, in our DFT code, in which at least one calculation stopped for want of memory: 68 s on 16 vCPUs (AMD EPYC).", "PBEsol Fermi sheets at 295 K, with their orbits in a magnetic field, in our DFT code (12 atoms): 40 s on 16 vCPUs (AMD EPYC).", "LAK Fermi sheets at 295 K, with their orbits in a magnetic field, in our DFT code, in which at least one calculation stopped for want of memory: 74 s on 16 vCPUs (AMD EPYC).", "LAK Fermi sheets at 295 K, with their orbits in a magnetic field, in our DFT code (12 atoms): 83 s on 16 vCPUs (AMD EPYC 9755).", "HSE06 Fermi sheets at 295 K, with their orbits in a magnetic field, in our DFT code, in which at least one calculation stopped for want of memory: 221 s on 16 vCPUs (Intel Xeon).", "HSE06 Fermi sheets at 295 K, with their orbits in a magnetic field, in our DFT code (12 atoms): 149 s on 16 vCPUs (Intel Xeon).", "r²SCAN with spin–orbit coupling Fermi sheets at 295 K, with their orbits in a magnetic field, in our DFT code, in which at least one calculation stopped for want of memory: 624 s on 16 vCPUs (AMD EPYC 9755).", "r²SCAN with spin–orbit coupling Fermi sheets at 295 K, with their orbits in a magnetic field, in our DFT code (12 atoms): 162 s on 16 vCPUs (Intel Xeon).", "r²SCAN Fermi sheets at 295 K, for the sum over their triangles, in our DFT code (12 atoms): 31 s on 16 vCPUs (AMD EPYC).", "PBEsol Fermi sheets at 295 K, for the sum over their triangles, in our DFT code (12 atoms): 81 s on 16 vCPUs (Intel Xeon).", "LAK Fermi sheets at 295 K, for the sum over their triangles, in our DFT code (12 atoms): 112 s on 16 vCPUs (Intel Xeon).", "HSE06 Fermi sheets at 295 K, for the sum over their triangles, in our DFT code (12 atoms): 94 s on 16 vCPUs (AMD EPYC).", "r²SCAN with spin–orbit coupling Fermi sheets at 295 K, for the sum over their triangles, in our DFT code (12 atoms): 104 s on 16 vCPUs (AMD EPYC)."]}